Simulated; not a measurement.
{"formula": "MgZrN2", "space_group": "I4_1/amd", "property": "pair of antisites", "of": {"defect": "Mg and Zr on each other's sites", "charge": 0}, "method": {"name": "r²SCAN supercell, relaxed in a fixed cell", "program": "dft", "known_error": "It wasn't checked against measurement; in our tests larger cells changed it by up to 0.52 eV, and may change it by more where the two atoms aren't neighbours or leave their sites."}, "notes": ["Two nearby atoms of unlike elements, from among Mg and Zr, were exchanged in a supercell of 80 atoms that repeats every 10.0 Å, and all atoms were relaxed in the fixed cell.", "Only the neutral defect was calculated, though in a crystal with a gap a charged one may cost less."], "values": {"energy_to_exchange_two_nearby_atoms_eV": 0.41}, "structure": {"origin_choice": 2, "cell": {"a": 4.457, "c": 9.209}, "sites": [["Mg", "4a", 0, 0.75, 0.125], ["Zr", "4b", 0, 0.25, 0.375], ["N", "8e", 0, 0.25, 0.1347]], "relaxed_in": "r²SCAN", "starting_structure": "a calculated one from the Materials Project"}, "ground_state": {"method": "r²SCAN", "program": "dft", "energy_above_hull_meV_per_atom": 0, "magnetic_order": "none"}, "notes_on_the_results": {"notes": ["The cheapest pair is Mg–Zr (3.15 Å), whose exchange takes 0.41 eV.", "The mean distance to the atoms that were nearest to each site goes from 2.28 to 2.23 Å with Zr on Mg's site (6 N) and from 2.22 to 2.27 Å with Mg on Zr's site (6 N).", "The crystal's gap in r²SCAN is 1.01 eV, and the swap leaves no level deep in it, and no free electrons or holes.", "A learned potential (PET-OMat) gave DFT its first guesses, and found no other low minimum by pushing the atoms around this pair, leaving aside any in which it goes back. Also relaxed: Mg–Zr (3.20 Å), 0.04 eV higher.", "The remaining notes are on the crystal's structure and ground state.", "At its size, the gap in r²SCAN is typically 20 to 40% too narrow, by our tests, and can be under half the real one."]}, "run_times": {"this_property": ["The learned potential PET-OMat, relaxations of a supercell with an antisite pair (80 atoms, 2 defect positions): 20 s on 16 vCPUs (AMD EPYC).", "r²SCAN relaxation in a fixed cell, 2 runs (80 atoms, 8 k-points, 5 steps): 64 s to 1.9 min each on 4 vCPUs (Intel Xeon 6975P-C).", "r²SCAN relaxation in a fixed cell (80 atoms, 8 k-points, 5 steps): 4 s on one H100 GPU.", "r²SCAN single point, 7 runs: from 4 s (8 atoms, 80 k-points) to 4.1 min (80 atoms, 18 k-points) on 4 vCPUs, summing to 11 min.", "r²SCAN single point (80 atoms, 8 k-points, spin-polarised): 4 s on one H100 GPU.", "Together these used 61 vCPU-minutes and 8 s of an H100.", "Its runs, timed or not, include those on the perfect crystal."]}}